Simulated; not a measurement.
{"formula": "SrGeO3", "space_group": "Pm-3m", "property": "the elastic constants, and the bulk, shear and Young's moduli", "method": {"name": "small strains, starting from the crystal as relaxed in RPBE", "program": "our DFT code", "run_in": "RPBE", "as_run": ["Our DFT code strained the relaxed crystal, in RPBE."], "in_general": "The cell is strained slightly along each independent direction, its atoms are relaxed, and the elastic constants are read from the stresses, in the ground state's own method and magnetic order. The moduli are Hill's means for a dense polycrystal at 0 K. They say how a perfect crystal gives at first, and nothing of when it yields or breaks. Our DFT code, VASP or ABINIT gives the forces and stresses, and our own scripts fit the constants to them. Outside our DFT code they also relax the atoms, and they correct VASP's stress for its cutoff."}, "notes": ["Our DFT code strained the relaxed crystal, in RPBE."], "structure": {"cell": {"a": 3.892}, "sites": [["Sr", "1a", 0, 0, 0], ["Ge", "1b", 0.5, 0.5, 0.5], ["O", "3c", 0, 0.5, 0.5]], "relaxed_in": "RPBE", "starting_structure": "a measured one from the Crystallography Open Database"}, "values": {"bulk_modulus_in_GPa": 142, "shear_modulus_in_GPa": 107, "Young's_modulus_in_GPa": 257}, "notes_on_the_results": {"notes": ["Elastic constants in GPa (atoms relaxed under strains of about 2%): C₁₁ = 248, C₁₂ = 88.5, C₄₄ = 130.", "A polycrystal, by Hill's mean: bulk modulus 142 GPa, shear modulus 107 GPa, Young's modulus 257 GPa, Poisson's ratio 0.20."]}, "run_times": {"this_calculation": ["Our DFT code, RPBE relaxation in a fixed cell for the elastic constants, 2 runs (5 atoms, 17×17×17 k-mesh, 1 step): 3 to 9 s each on 16 vCPUs (AMD EPYC)."]}}